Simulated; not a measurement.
{"formula": "Tl2Mg3Br8", "space_group": "C2/m", "property": "Bader charges", "method": {"name": "r²SCAN+rVV10, with Bader's analysis of the density", "program": "our DFT code", "known_error": "In our tests on over 100 crystals, our DFT code's and VASP's mean charges of an element differed by 0.01 e in the median, and by about 0.3 e at most, in perchlorates, where our DFT code's match a calculation with all the electrons."}, "notes": ["A Bader charge is not an oxidation state: in a salt it's usually smaller, and in an alloy it also counts how the atoms share the space.", "Our own script averages the atoms' charges, and gives any maximum of the density on a bond between two like atoms of a non-metal or metalloid to those atoms.", "The values leave out spin–orbit coupling.", "The remaining notes are on the crystal's structure and ground state.", "Without spin–orbit coupling, the gap in r²SCAN+rVV10 of a halide of Tl or Pb is typically about 10% too narrow.", "With spin–orbit coupling a gap in r²SCAN+rVV10 is usually too narrow, so it needn't be nearer the real one than the gap without."], "values": {"mean_charges_e": {"Tl": 0.72, "Mg": 1.71, "Br": -0.82}, "mean_basin_volumes_Å3": {"Tl": 33.3, "Mg": 6.0, "Br": 38.2}}, "structure": {"cell": {"a": 15.871, "b": 7.833, "c": 6.838, "beta": 106.87}, "sites": [["Tl", "4i", 0.2613, 0, 0.8351], ["Mg", "2a", 0, 0, 0], ["Mg", "4h", 0, 0.2597, 0.5], ["Br", "4i", 0.098, 0, 0.397], ["Br", "4i", 0.3932, 0, 0.5551], ["Br", "8j", 0.0952, 0.2382, 0.8909]], "relaxed_in": "r²SCAN+rVV10", "starting_structure": "a calculated one from the Alexandria database"}, "ground_state": {"method": "r²SCAN+rVV10", "program": "our DFT code", "energy_above_hull_meV_per_atom": 49, "magnetic_order": "none"}, "notes_on_the_results": {"notes": ["The basins leave out 4% of the cell, where the density is under 0.001 electrons per bohr³."]}, "run_times": {"this_property": ["Our DFT code, r²SCAN+rVV10 single point with Bader charges (13 atoms, 120 k-points): 16 s on 16 vCPUs (Intel Xeon)."]}}